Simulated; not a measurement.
{"formula": "K2AtF", "space_group": "P4/nmm", "property": "spin–orbit splittings at the band edges", "method": {"name": "r²SCAN with spin–orbit coupling", "program": "dft", "known_error": "In our tests on 11 semiconductors with no atom heavier than tellurium, r²SCAN's split-off energies were typically 5% under the measured ones (in Carrier and Wei, arXiv:cond-mat/0403409), while its gaps are usually too narrow, and its spin splittings have had only one test against measurement (Sakano et al., arXiv:1205.3005)."}, "notes": ["The bands, and so the gap, were made self-consistent with spin–orbit coupling, with no atom moved.", "The crystal has an inversion, which with time reversal keeps every level twofold, so no band's spins are split.", "The remaining notes are on the crystal's structure and ground state.", "Nearly all the compounds of At from which the hull is built are copies of like elements' compounds, so a missing competing phase is likelier than usual.", "Spin–orbit coupling, left out unless a result names it, is strong in At. In our r²SCAN tests it raised four astatides' formation energies by 0.2 eV per At atom, lowered KAtF₄'s by as much, and narrowed the astatides' gaps by up to 0.9 eV.", "The gap in r²SCAN+rVV10 is typically 20 to 30% too narrow, by our tests.", "With spin–orbit coupling a gap in r²SCAN+rVV10 is usually too narrow, so it needn't be nearer the real one than the gap without."], "values": {"r²SCAN_gap_without_the_coupling_eV": 4.17, "r²SCAN_gap_with_the_coupling_eV": 3.35, "valence_top_at": "Z", "conduction_bottom_at": "Γ", "valence_spin_splitting_meV": 0, "valence_spin_splitting_coefficient_α_eV_Å": 0, "conduction_spin_splitting_meV": 0, "conduction_spin_splitting_coefficient_α_eV_Å": 0}, "structure": {"origin_choice": 2, "cell": {"a": 5.025, "c": 9.941}, "sites": [["K", "2a", 0.75, 0.25, 0], ["K", "2c", 0.25, 0.25, 0.3299], ["At", "2c", 0.25, 0.25, 0.6948], ["F", "2c", 0.25, 0.25, 0.0786]], "relaxed_in": "r²SCAN+rVV10", "starting_structure": "a guess, made by putting other elements into another crystal's structure, with its cell estimated from like compounds, by learned potentials and a fit to DFT's volumes"}, "ground_state": {"method": "r²SCAN+rVV10", "program": "dft", "energy_above_hull_meV_per_atom": 2, "magnetic_order": "none"}, "notes_on_the_results": {"notes": ["Without the coupling, neither edge is a threefold level that lies clear of the other bands, so no split-off energy is given."]}, "run_times": {"this_property": ["r²SCAN single point, 2 runs (8 atoms): 4 s (75 k-points) and 8 s (144 k-points) on 4 vCPUs (AMD EPYC).", "r²SCAN single point with band energies, 2 runs (8 atoms, 75 k-points): 6 s (bands at 13 k-points) and 8 s (bands at 43 k-points) on 4 vCPUs (AMD EPYC).", "r²SCAN+SOC single point with band energies (8 atoms, 75 k-points, with a search for the band edges over many further k-points): 65 s on 16 vCPUs (Intel Xeon).", "Together these used 19 vCPU-minutes."]}}